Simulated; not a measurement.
{"formula": "CuHg(SeO3)2", "space_group": "P2_1/c", "property": "the band gap in LAK, TASK, mTASK or HLE17, semilocal stand-ins for a hybrid", "method": {"name": "a meta-GGA made for gaps, starting from the crystal as relaxed in r²SCAN", "program": "VASP 6.6.1", "settings": {"functional": "mTASK"}, "run_in": "mTASK", "in_general": "Each meta-GGA is self-consistent on the ground state's structure and magnetic order, without spin–orbit coupling. Against measured gaps, our mean signed errors for s–p semiconductors and for insulators over 4.5 eV were: TASK +0.1 and −0.5 eV, mTASK +0.4 and +0.5, LAK −0.2 and −2.4, HLE17 −0.3 and −1.7, and r²SCAN −0.6 and −2.5. All were low for oxides with empty d shells, and TASK averaged −0.7 in oxides and fluorides. VASP gives the levels, and our own scripts find the band edges. Any check in GPAW calls Libxc through a wrapper of our own for LAK and HLE17, and makes some of its PAW files afresh."}, "structure": {"cell": {"a": 7.568, "b": 10.494, "c": 7.494, "beta": 94.72}, "sites": [["Cu", "4e", 0.1837, 0.0845, 0.4796], ["Hg", "4e", 0.2402, 0.0576, 0.0111], ["Se", "4e", 0.0673, 0.7188, 0.7452], ["Se", "4e", 0.4487, 0.6051, 0.1876], ["O", "4e", 0.0376, 0.6215, 0.922], ["O", "4e", 0.0458, 0.6132, 0.5692], ["O", "4e", 0.1356, 0.2087, 0.285], ["O", "4e", 0.2895, 0.0111, 0.7033], ["O", "4e", 0.367, 0.014, 0.3427], ["O", "4e", 0.4916, 0.6358, 0.4102]], "relaxed_in": "r²SCAN", "starting_structure": "a measured one from the Crystallography Open Database"}, "values": {"band_gap_in_mTASK_in_eV": 2.08, "excess_of_the_least_direct_gap_over_the_band_gap_in_mTASK_in_eV": 0}, "notes_on_the_results": {"notes": ["Band gap in mTASK, by VASP, on the structure and in the magnetic order that r²SCAN gave: 2.08 eV, direct. That is in the zone of the magnetic cell, which is twice as large as the crystal's primitive cell and folds its bands.", "Band gap in r²SCAN itself, by our DFT code in the ground state: 1.72 eV, direct.", "Moments within atomic spheres in mTASK: Cu 0.72 μB (r²SCAN has 0.68)."]}, "run_times": {"this_calculation": ["VASP, mTASK ground state and band-edge search, including its r²SCAN start (80 atoms, 12 k-points, spin-polarised): 2.6 h on 60 vCPUs (Intel Xeon)."]}}